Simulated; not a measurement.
{"formula": "ScCoAs", "space_group": "Pnma", "property": "magnetic ground state among collinear orders", "method": {"name": "r²SCAN", "program": "dft", "known_error": "On metals of V to Ni other than oxides and halides in our tests, it told rightly whether a magnet has a net moment or is an antiferromagnet in 82 of 96, made strong magnets' net moments 14% too large on average, and gave moments to 13 of 22 that have no magnetic order. Its competing phases and elements may have used any of our builds. Put on one zero, their energies agreed within 0.13 meV per atom in nine of ten, but about one magnetic run in fifty ended in another state."}, "notes": ["The moments are spins alone, and a site's is that within a sphere whose radius is about 0.4 of its atom's shortest bond.", "Moments that are too large can reverse the polarisation's sign, as they do in iron.", "r²SCAN puts the magnetic metals Cr, Fe and Co too low in energy beside many of their compounds, so one that has been made can seem unstable, most of all where that element is among its competing phases.", "In our tests r²SCAN made most magnetic metals' net moments too large, a few by over half. A weak moment can be several times too large, and even a large one may not be real."], "caution": "Some of these results are doubtful; see the notes after them.", "values": {"magnetic_order": "ferromagnetic", "kind_of_order_is_decided_in_this_method": true, "net_moment_μB_per_formula_unit": 0.95, "magnetisation_T": 0.24, "site_moments_μB": {"Sc": -0.11, "Co": 1.15, "As": 0.05}, "spin_polarisation_at_fermi_level_percent": -30, "list_of_orders": [{"order": "parallel spins", "energy_meV_per_magnetic_atom": 0}, {"order": "spins opposed in none of the Co–Co pairs at 2.90 Å, none at 3.94 Å and half at 4.20 Å", "energy_meV_per_magnetic_atom": 40}, {"order": "spins opposed in none of the Co–Co pairs at 2.90 Å, none at 3.94 Å and all at 4.20 Å", "energy_meV_per_magnetic_atom": 51}, {"order": "spins opposed in 1/4 of the Co–Co pairs at 2.90 Å, half at 3.94 Å and half at 4.20 Å", "energy_meV_per_magnetic_atom": 59}, {"order": "spins opposed in all of the Co–Co pairs at 2.90 Å, none at 3.94 Å and half at 4.20 Å (0.8 μB on Co)", "energy_meV_per_magnetic_atom": 109}]}, "structure": {"cell": {"a": 6.449, "b": 3.944, "c": 7.106}, "sites": [["Sc", "4c", 0.0086, 0.25, 0.1933], ["Co", "4c", 0.1499, 0.25, 0.5611], ["As", "4c", 0.2764, 0.25, 0.8862]], "relaxed_in": "r²SCAN", "starting_structure": "a calculated one from the Open Quantum Materials Database"}, "ground_state": {"method": "r²SCAN", "program": "dft", "energy_above_hull_meV_per_atom": 133}, "notes_on_the_results": {"notes": ["By their coarse meshes of k-points, the list's energies can be several meV off.", "The polarisation is averaged over about 0.1 eV, and is negative since it favours the minority spin.", "This is the lowest state found from 15 collinear starts. The list's distances and energies, per Co, are from rougher runs with fewer k-points, on the structure relaxed from parallel spins. With the two compared states relaxed and with the full k-points, the best other state lies 39 meV per Co higher. The list leaves out further states, from +62 up."]}}